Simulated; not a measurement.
{"property": "local vibrational modes of a defect", "host": "bixbyite In₂O₃", "formula": "In2O3", "defect": "Al on a site of In paired with Al on a site of In", "symbol": "Al_In–Al_In", "charge": "+1", "method": "Plane-wave PAW DFT in VASP 6.6.1, in the meta-GGA r²SCAN, was to relax the defect in a supercell, and find its modes by finite displacements. The form and spin that it starts from were the lowest at this charge in HSE06, in a search of many sites, shapes and spins in our DFT code, on an earlier build, in which this charge is stable for some Fermi levels. That leaves out states whose carrier spreads into the host's bands. Such a search misses a lower form in about 4% of cases.", "no_result_in_r²SCAN_in_that_cell": "Its run didn't finish. So it has no wavenumbers here, which doesn't show that the real defect lacks local modes.", "run_times": ["r²SCAN relaxation, force constants and local modes, in VASP, in the small cell (80 atoms): 11,311 s on 32 vCPUs (AMD EPYC).", "r²SCAN relaxation, force constants and local modes, in VASP, with no result as it passed its time limit: 43,204 s on 32 vCPUs (Intel Xeon).", "r²SCAN relaxation, force constants and local modes, in VASP, with no result as it passed its time limit: 43,204 s on 60 vCPUs (Intel Xeon)."]}